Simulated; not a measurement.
{"material": "amorphous La₀.₇Al₀.₃O₀.₉₁N₀.₃₉ on Ge", "family": "amorphous insulators on silicon, germanium and other cubic channels", "design": {"channel": "Ge", "host": "La", "guest": "Al", "share": 0.3, "nitrogen": 0.3}, "what": "one periodic stack of amorphous La₀.₇Al₀.₃O₀.₉₁N₀.₃₉ and Ge(001), with two interfaces", "formula": "Al16La37Ge88N25O58", "method": "A stack is periodic, with two abrupt interfaces on Ge(001), and has no native oxide, interlayer, hydrogen or fixed charge. The insulator has just enough extra anions to take the electrons of the faces' cut bonds. The insulator was melted and quenched between the faces by the learned potential PET-MAD, with every mass set to 25 u, under restraints that keep the channel whole, its back bonds free of anions, the anions apart and the film unpolarised. Then r²SCAN relaxed it for up to about eight steps at one k-point, with the channel's inner planes held, and lined up the two sides by the potentials at their atoms. The insulator's edges are medians over 6 cells of the glass alone, which PET-MAD quenched and r²SCAN relaxed. They are from PBE0 with 1/ε∞ of exact exchange, in one snapshot of PET-MAD's zero-point and 300 K vibrations. The channel's edges are HSE06's at r²SCAN's lattice, with the valence edge raised as spin–orbit coupling raises r²SCAN's. The code is our DFT code, but for the channel's lattice and spin–orbit shift and the glass's ε∞, which are VASP's.", "check_against_measurements": {"summary": "This method failed its check, against internal photoemission from one group on 12 channels and photoemission from seven groups on silicon. Between channels, a change in the insulator's conduction edge over the channel's valence edge was 0.68 eV off (root mean square), where 0.5 was allowed and predicting no change gives 0.70. A change of insulator was 0.69 eV off for electrons, against 0.64, and 0.87 for holes, against 0.92. Without silica, both were about twice as far off as predicting no change. Against internal photoemission, the conduction edges of insulators other than silica lay 0.5 eV too low on silicon, on average, and 0.5 eV too high on germanium. Barriers for holes were 0.7 eV too high on average, and Al₂O₃'s and HfO₂'s on silicon 0.9 to 2.3 eV too high. Nine of the alloy channels weren't compared, SiGe among them. The channel's gap, which the barrier for electrons subtracts, is unchecked, as are the density, the permittivity and the bonds.", "properties": {}}, "caveats": ["The potential feels no long-range field, and it sets where the ions near the interface end up, and so the interface's dipole. Melting eight pairs again in r²SCAN moved their mean barriers by up to 0.7 eV, and the standard errors leave that out.", "A stack has a gap if r²SCAN gives it over 0.3 eV at its one k-point. The others are averaged in, and the mean is unsound if they are the majority.", "By our own rule, a cell is partly crystallised if its cations' strongest Bragg peak is over half a perfect crystal's. Glassy ones have 0.15 to 0.4 of it, and some lie between.", "The hybrid's gaps of these glasses can miss those of real films by about 2 eV either way. Silica's is 9.9 eV against a measured 8.9 (Afanas'ev and Stesmans, 2000)."], "against_photoemission": "This very pair wasn't compared. In the check's Hf₂La₂O₇ on Ge, the insulator's conduction edge over the channel's valence edge is 0.71 eV above one group's measured value, and the barrier for holes is 0.65 eV below what follows from that group's gap of the insulator. Nitrogen moves the valence edge, and this design may miss by another amount.", "this_stack": {"electron_barrier_ev": null, "hole_barrier_ev": null, "r2scan_gap_at_one_k_point_ev": 0.3}, "mean_of_all_stacks": {"electron_barrier_ev": null, "hole_barrier_ev": null, "percent_with_a_gap": 20.0}, "partly_crystallised": false, "strongest_bragg_peak_of_the_cations": 0.242, "mean_atom_of_the_channel_faces": {"bonds_to_insulator_anions": 1.625, "bonds_to_insulator_cations": 0.0, "bonds_along_the_face": 0.125, "share_with_under_four_bonds": 0.25}, "largest_force_left_ev_angstrom": 0.233, "quench_ps": 13.8, "structure_from_learned_potential": {"lattice_angstrom": [[11.361, 0.0, 0.0], [0.0, 11.361, 0.0], [0.0, 0.0, 33.422]], "sites_fractional": [["Ge", 0.0444, 0.0205, 0.4281], ["Ge", 0.2537, 0.2478, 0.4311], ["Ge", 0.9819, 0.4775, 0.4295], ["Ge", 0.2587, 0.7427, 0.4346], ["Ge", 0.4626, 0.9599, 0.4359], ["Ge", 0.7859, 0.2691, 0.4228], ["Ge", 0.5461, 0.5416, 0.4243], ["Ge", 0.7129, 0.7178, 0.4197], ["Ge", 0.1337, 0.377, 0.385], ["Ge", 0.3755, 0.1193, 0.3877], ["Ge", 0.1433, 0.8687, 0.3857], ["Ge", 0.38, 0.6321, 0.3846], ["Ge", 0.6348, 0.3792, 0.3832], ["Ge", 0.8906, 0.1197, 0.3827], ["Ge", 0.6136, 0.8774, 0.3842], ["Ge", 0.8776, 0.6223, 0.3838], ["Ge", 0.0054, 0.2536, 0.3406], ["Ge", 0.2533, 0.0011, 0.3411], ["Ge", 0.0044, 0.7537, 0.3426], ["Ge", 0.2544, 0.504, 0.3419], ["Ge", 0.5021, 0.2481, 0.3432], ["Ge", 0.7501, 0.0015, 0.3423], ["Ge", 0.4989, 0.7524, 0.3394], ["Ge", 0.7545, 0.5017, 0.3393], ["Ge", 0.125, 0.125, 0.2974], ["Ge", 0.375, 0.375, 0.2974], ["Ge", 0.125, 0.625, 0.2974], ["Ge", 0.375, 0.875, 0.2974], ["Ge", 0.625, 0.125, 0.2974], ["Ge", 0.875, 0.375, 0.2974], ["Ge", 0.625, 0.625, 0.2974], ["Ge", 0.875, 0.875, 0.2974], ["Ge", 0.0, 0.0, 0.2549], ["Ge", 0.25, 0.25, 0.2549], ["Ge", 0.0, 0.5, 0.2549], ["Ge", 0.25, 0.75, 0.2549], ["Ge", 0.5, 0.0, 0.2549], ["Ge", 0.75, 0.25, 0.2549], ["Ge", 0.5, 0.5, 0.2549], ["Ge", 0.75, 0.75, 0.2549], ["Ge", 0.125, 0.375, 0.2124], ["Ge", 0.375, 0.125, 0.2124], ["Ge", 0.125, 0.875, 0.2124], ["Ge", 0.375, 0.625, 0.2124], ["Ge", 0.625, 0.375, 0.2124], ["Ge", 0.875, 0.125, 0.2124], ["Ge", 0.625, 0.875, 0.2124], ["Ge", 0.875, 0.625, 0.2124], ["Ge", 0.0, 0.25, 0.17], ["Ge", 0.25, 0.0, 0.17], ["Ge", 0.0, 0.75, 0.17], ["Ge", 0.25, 0.5, 0.17], ["Ge", 0.5, 0.25, 0.17], ["Ge", 0.75, 0.0, 0.17], ["Ge", 0.5, 0.75, 0.17], ["Ge", 0.75, 0.5, 0.17], ["Ge", 0.125, 0.125, 0.1275], ["Ge", 0.375, 0.375, 0.1275], ["Ge", 0.125, 0.625, 0.1275], ["Ge", 0.375, 0.875, 0.1275], ["Ge", 0.625, 0.125, 0.1275], ["Ge", 0.875, 0.375, 0.1275], ["Ge", 0.625, 0.625, 0.1275], ["Ge", 0.875, 0.875, 0.1275], ["Ge", 0.998, 0.0063, 0.084], ["Ge", 0.244, 0.2495, 0.0842], ["Ge", 0.9977, 0.502, 0.0831], ["Ge", 0.2523, 0.7474, 0.0855], ["Ge", 0.5039, 0.9987, 0.0857], ["Ge", 0.7476, 0.2502, 0.0848], ["Ge", 0.5014, 0.501, 0.0839], ["Ge", 0.7496, 0.7511, 0.0836], ["Ge", 0.1193, 0.3755, 0.0398], ["Ge", 0.3669, 0.1124, 0.0461], ["Ge", 0.1362, 0.8845, 0.0455], ["Ge", 0.3855, 0.6355, 0.0417], ["Ge", 0.6184, 0.3665, 0.0416], ["Ge", 0.8674, 0.1298, 0.0398], ["Ge", 0.6274, 0.8795, 0.0409], ["Ge", 0.8725, 0.6274, 0.0391], ["Ge", 0.9543, 0.289, 0.9978], ["Ge", 0.2686, 0.9857, 0.9975], ["Ge", 0.0021, 0.7744, 0.0029], ["Ge", 0.2805, 0.477, 0.0047], ["Ge", 0.4715, 0.2458, 0.0032], ["Ge", 0.7656, 0.9857, 0.9934], ["Ge", 0.4928, 0.7778, 0.9947], ["Ge", 0.7441, 0.491, 0.9988], ["N", 0.2541, 0.0211, 0.8004], ["O", 0.3552, 0.7, 0.5329], ["O", 0.6485, 0.5768, 0.8695], ["O", 0.7611, 0.615, 0.7795], ["La", 0.206, 0.504, 0.5304], ["Al", 0.5866, 0.5101, 0.9112], ["Al", 0.9131, 0.6461, 0.658], ["La", 0.9562, 0.7334, 0.4965], ["O", 0.7041, 0.8079, 0.8696], ["N", 0.5206, 0.5008, 0.4752], ["N", 0.1161, 0.102, 0.5467], ["La", 0.2169, 0.1807, 0.8466], ["La", 0.3221, 0.1501, 0.5603], ["O", 0.6384, 0.8746, 0.5346], ["O", 0.0878, 0.7759, 0.9563], ["La", 0.8267, 0.6146, 0.8441], ["La", 0.989, 0.1651, 0.5953], ["La", 0.4313, 0.0181, 0.7592], ["O", 0.601, 0.8981, 0.6285], ["N", 0.8894, 0.6378, 0.9171], ["O", 0.4715, 0.0433, 0.6879], ["N", 0.534, 0.6922, 0.7155], ["N", 0.8721, 0.5395, 0.6183], ["N", 0.9743, 0.9801, 0.4756], ["O", 0.4128, 0.1835, 0.8688], ["La", 0.6277, 0.0874, 0.64], ["O", 0.9936, 0.2177, 0.8675], ["O", 0.5669, 0.3598, 0.9038], ["N", 0.3011, 0.5159, 0.5946], ["O", 0.1906, 0.2222, 0.9179], ["Al", 0.1073, 0.5119, 0.868], ["O", 0.9511, 0.8812, 0.5511], ["N", 0.5415, 0.6275, 0.585], ["O", 0.1062, 0.5395, 0.7388], ["O", 0.4071, 0.2195, 0.6173], ["O", 0.8123, 0.9321, 0.7846], ["La", 0.2108, 0.8425, 0.8318], ["O", 0.1338, 0.2763, 0.6507], ["N", 0.3308, 0.6724, 0.791], ["La", 0.8785, 0.48, 0.553], ["O", 0.389, 0.3286, 0.5362], ["O", 0.467, 0.4226, 0.7924], ["Al", 0.8964, 0.478, 0.9245], ["N", 0.7826, 0.2362, 0.6139], ["N", 0.3692, 0.8471, 0.4599], ["O", 0.3879, 0.9558, 0.5415], ["O", 0.7984, 0.0373, 0.6903], ["La", 0.067, 0.008, 0.9328], ["O", 0.1645, 0.8525, 0.5226], ["O", 0.7905, 0.6497, 0.5328], ["N", 0.3815, 0.3661, 0.9873], ["O", 0.7643, 0.789, 0.4645], ["O", 0.7146, 0.1879, 0.4616], ["La", 0.5814, 0.6709, 0.5132], ["O", 0.817, 0.3194, 0.8017], ["La", 0.9211, 0.4669, 0.7589], ["O", 0.6692, 0.5514, 0.9553], ["Al", 0.1601, 0.1105, 0.7664], ["O", 0.3982, 0.8222, 0.8802], ["N", 0.565, 0.3327, 0.6706], ["O", 0.9765, 0.8715, 0.8894], ["O", 0.1894, 0.2606, 0.7824], ["O", 0.0552, 0.6333, 0.5528], ["La", 0.5061, 0.7045, 0.8394], ["O", 0.3026, 0.7669, 0.6154], ["La", 0.3042, 0.7009, 0.9326], ["O", 0.8895, 0.8738, 0.9828], ["La", 0.7776, 0.1481, 0.7549], ["Al", 0.7218, 0.2195, 0.562], ["Al", 0.0603, 0.968, 0.5236], ["O", 0.0587, 0.3635, 0.5467], ["Al", 0.4231, 0.7486, 0.7529], ["O", 0.5171, 0.844, 0.7828], ["N", 0.7375, 0.1672, 0.8651], ["N", 0.8543, 0.398, 0.9729], ["La", 0.0125, 0.2303, 0.4946], ["La", 0.5124, 0.4898, 0.73], ["N", 0.8495, 0.79, 0.6472], ["La", 0.0192, 0.1545, 0.6939], ["La", 0.7303, 0.766, 0.9351], ["N", 0.9984, 0.087, 0.7626], ["N", 0.377, 0.8808, 0.9752], ["O", 0.0439, 0.435, 0.9112], ["La", 0.4877, 0.4116, 0.5915], ["O", 0.8836, 0.3064, 0.7139], ["O", 0.3253, 0.8367, 0.7231], ["N", 0.8847, 0.3656, 0.4508], ["La", 0.5488, 0.2989, 0.4909], ["Al", 0.016, 0.7315, 0.9106], ["O", 0.2181, 0.9867, 0.8918], ["O", 0.0333, 0.5452, 0.4746], ["La", 0.3342, 0.2222, 0.6805], ["Al", 0.5362, 0.9905, 0.5324], ["La", 0.806, 0.9734, 0.8548], ["O", 0.5849, 0.1454, 0.7798], ["O", 0.0728, 0.6648, 0.6606], ["Al", 0.379, 0.6605, 0.5848], ["O", 0.1352, 0.6635, 0.8838], ["Al", 0.8959, 0.9234, 0.6713], ["Al", 0.3159, 0.8413, 0.5141], ["O", 0.0098, 0.519, 0.8271], ["O", 0.6729, 0.3629, 0.5447], ["La", 0.4389, 0.8338, 0.6625], ["N", 0.1365, 0.1439, 0.4439], ["La", 0.2539, 0.4608, 0.7831], ["N", 0.6071, 0.2792, 0.697], ["N", 0.5902, 0.1254, 0.555], ["La", 0.4168, 0.0125, 0.9126], ["O", 0.8495, 0.5849, 0.703], ["O", 0.2127, 0.1033, 0.7167], ["O", 0.0026, 0.0056, 0.6433], ["La", 0.7671, 0.0022, 0.4926], ["La", 0.3527, 0.3649, 0.9161], ["La", 0.7207, 0.7593, 0.5941], ["O", 0.2348, 0.5267, 0.9569], ["Al", 0.9596, 0.9313, 0.7659], ["La", 0.189, 0.4818, 0.6543], ["O", 0.958, 0.8651, 0.7173], ["La", 0.5668, 0.2812, 0.8315], ["O", 0.9747, 0.2068, 0.9514], ["O", 0.8521, 0.1627, 0.5366], ["La", 0.0878, 0.7843, 0.5965], ["La", 0.7068, 0.22, 0.9307], ["La", 0.7333, 0.7534, 0.7328], ["N", 0.3389, 0.4259, 0.7023], ["La", 0.1336, 0.7383, 0.7283], ["Al", 0.0513, 0.2805, 0.9118], ["O", 0.5072, 0.1713, 0.9574], ["O", 0.5367, 0.0256, 0.478], ["O", 0.0523, 0.823, 0.7882], ["O", 0.2308, 0.4244, 0.857], ["O", 0.4429, 0.5706, 0.9076], ["N", 0.726, 0.9988, 0.9415], ["Al", 0.8524, 0.2787, 0.8516], ["O", 0.8246, 0.3979, 0.8861], ["La", 0.7947, 0.3974, 0.6578]]}, "structure_after_r2scan": {"lattice_angstrom": [[11.361, 0.0, 0.0], [0.0, 11.361, 0.0], [0.0, 0.0, 33.422]], "sites_fractional": [["Ge", 0.0312, 0.0099, 0.4282], ["Ge", 0.2213, 0.2232, 0.4109], ["Ge", 0.9716, 0.4903, 0.4279], ["Ge", 0.2597, 0.7397, 0.436], ["Ge", 0.4661, 0.9591, 0.4343], ["Ge", 0.7862, 0.2743, 0.4212], ["Ge", 0.5517, 0.5485, 0.4246], ["Ge", 0.7088, 0.7194, 0.4189], ["Ge", 0.1237, 0.3939, 0.3829], ["Ge", 0.3864, 0.1137, 0.3848], ["Ge", 0.1417, 0.8619, 0.3849], ["Ge", 0.3801, 0.6331, 0.3835], ["Ge", 0.6302, 0.3805, 0.3821], ["Ge", 0.8864, 0.1197, 0.3812], ["Ge", 0.6134, 0.8779, 0.3834], ["Ge", 0.8726, 0.6287, 0.3819], ["Ge", 0.0044, 0.253, 0.3403], ["Ge", 0.2491, 0.9979, 0.3412], ["Ge", 0.0037, 0.7533, 0.3412], ["Ge", 0.2576, 0.507, 0.3406], ["Ge", 0.5031, 0.2502, 0.3416], ["Ge", 0.7482, 0.0006, 0.3414], ["Ge", 0.4988, 0.7518, 0.3391], ["Ge", 0.7526, 0.5016, 0.3391], ["Ge", 0.125, 0.125, 0.2974], ["Ge", 0.375, 0.375, 0.2974], ["Ge", 0.125, 0.625, 0.2974], ["Ge", 0.375, 0.875, 0.2974], ["Ge", 0.625, 0.125, 0.2974], ["Ge", 0.875, 0.375, 0.2974], ["Ge", 0.625, 0.625, 0.2974], ["Ge", 0.875, 0.875, 0.2974], ["Ge", 0.0, 0.0, 0.2549], ["Ge", 0.25, 0.25, 0.2549], ["Ge", 0.0, 0.5, 0.2549], ["Ge", 0.25, 0.75, 0.2549], ["Ge", 0.5, 0.0, 0.2549], ["Ge", 0.75, 0.25, 0.2549], ["Ge", 0.5, 0.5, 0.2549], ["Ge", 0.75, 0.75, 0.2549], ["Ge", 0.125, 0.375, 0.2124], ["Ge", 0.375, 0.125, 0.2124], ["Ge", 0.125, 0.875, 0.2124], ["Ge", 0.375, 0.625, 0.2124], ["Ge", 0.625, 0.375, 0.2124], ["Ge", 0.875, 0.125, 0.2124], ["Ge", 0.625, 0.875, 0.2124], ["Ge", 0.875, 0.625, 0.2124], ["Ge", 0.0, 0.25, 0.17], ["Ge", 0.25, 0.0, 0.17], ["Ge", 0.0, 0.75, 0.17], ["Ge", 0.25, 0.5, 0.17], ["Ge", 0.5, 0.25, 0.17], ["Ge", 0.75, 0.0, 0.17], ["Ge", 0.5, 0.75, 0.17], ["Ge", 0.75, 0.5, 0.17], ["Ge", 0.125, 0.125, 0.1275], ["Ge", 0.375, 0.375, 0.1275], ["Ge", 0.125, 0.625, 0.1275], ["Ge", 0.375, 0.875, 0.1275], ["Ge", 0.625, 0.125, 0.1275], ["Ge", 0.875, 0.375, 0.1275], ["Ge", 0.625, 0.625, 0.1275], ["Ge", 0.875, 0.875, 0.1275], ["Ge", 0.9975, 0.0045, 0.0848], ["Ge", 0.2428, 0.2501, 0.085], ["Ge", 0.9957, 0.5021, 0.0835], ["Ge", 0.2522, 0.7465, 0.0864], ["Ge", 0.5022, 0.9999, 0.0865], ["Ge", 0.747, 0.2506, 0.0858], ["Ge", 0.4993, 0.501, 0.0847], ["Ge", 0.7492, 0.7516, 0.084], ["Ge", 0.1178, 0.3761, 0.0406], ["Ge", 0.3601, 0.1076, 0.0473], ["Ge", 0.1366, 0.8834, 0.0469], ["Ge", 0.3843, 0.6356, 0.0424], ["Ge", 0.6138, 0.3634, 0.0429], ["Ge", 0.8635, 0.1253, 0.0416], ["Ge", 0.6224, 0.8768, 0.0424], ["Ge", 0.8671, 0.6247, 0.0385], ["Ge", 0.9523, 0.2828, 0.0019], ["Ge", 0.2624, 0.9822, 0.9975], ["Ge", 0.0001, 0.774, 0.0053], ["Ge", 0.2797, 0.4762, 0.0062], ["Ge", 0.4671, 0.2418, 0.006], ["Ge", 0.7612, 0.9806, 0.995], ["Ge", 0.4923, 0.7731, 0.9958], ["Ge", 0.7384, 0.4823, 0.9988], ["N", 0.2482, 0.0317, 0.802], ["O", 0.3613, 0.7151, 0.5302], ["O", 0.6307, 0.5294, 0.8574], ["O", 0.7868, 0.5928, 0.7797], ["La", 0.206, 0.5257, 0.5218], ["Al", 0.5892, 0.4978, 0.9073], ["Al", 0.924, 0.6197, 0.659], ["La", 0.9416, 0.7399, 0.5], ["O", 0.6887, 0.7729, 0.8746], ["N", 0.5333, 0.5107, 0.4754], ["N", 0.1063, 0.1103, 0.5429], ["La", 0.2125, 0.1817, 0.8499], ["La", 0.3077, 0.1695, 0.5512], ["O", 0.6323, 0.8864, 0.5361], ["O", 0.0815, 0.7731, 0.9578], ["La", 0.8198, 0.5882, 0.8464], ["La", 0.9749, 0.1197, 0.596], ["La", 0.4211, 0.0271, 0.7605], ["O", 0.6009, 0.9016, 0.6319], ["N", 0.8882, 0.6268, 0.9187], ["O", 0.4623, 0.0496, 0.6877], ["N", 0.5409, 0.6998, 0.7174], ["N", 0.9197, 0.4958, 0.6226], ["N", 0.9667, 0.9722, 0.4758], ["O", 0.4123, 0.1779, 0.8705], ["La", 0.6468, 0.0767, 0.6543], ["O", 0.9971, 0.2101, 0.8741], ["O", 0.5639, 0.3476, 0.9058], ["N", 0.2841, 0.536, 0.5867], ["O", 0.1979, 0.2191, 0.9221], ["Al", 0.1029, 0.5077, 0.8748], ["O", 0.9525, 0.9017, 0.5554], ["N", 0.5323, 0.6406, 0.5871], ["O", 0.1098, 0.5261, 0.7436], ["O", 0.3724, 0.2405, 0.6089], ["O", 0.819, 0.9112, 0.7912], ["La", 0.2157, 0.8561, 0.8344], ["O", 0.1097, 0.246, 0.6459], ["N", 0.3514, 0.6328, 0.7802], ["La", 0.8876, 0.4801, 0.5552], ["O", 0.3827, 0.3455, 0.5279], ["O", 0.4345, 0.3741, 0.7871], ["Al", 0.8929, 0.4679, 0.9283], ["N", 0.7811, 0.2084, 0.6183], ["N", 0.3638, 0.8547, 0.4575], ["O", 0.3808, 0.9722, 0.5371], ["O", 0.8086, 0.0066, 0.6909], ["La", 0.0545, 0.0021, 0.9344], ["O", 0.162, 0.8554, 0.5207], ["O", 0.7871, 0.6533, 0.5386], ["N", 0.3822, 0.3654, 0.9905], ["O", 0.7479, 0.7785, 0.4669], ["O", 0.7244, 0.1918, 0.4611], ["La", 0.5834, 0.6812, 0.5136], ["O", 0.8281, 0.3071, 0.8065], ["La", 0.9322, 0.4412, 0.7617], ["O", 0.6736, 0.5375, 0.9517], ["Al", 0.1469, 0.1147, 0.7691], ["O", 0.3879, 0.8199, 0.8815], ["N", 0.5365, 0.3508, 0.6645], ["O", 0.9642, 0.8623, 0.8913], ["O", 0.1495, 0.2633, 0.7874], ["O", 0.0456, 0.6407, 0.5516], ["La", 0.5038, 0.6962, 0.8431], ["O", 0.3009, 0.7845, 0.6128], ["La", 0.304, 0.6983, 0.9337], ["O", 0.8885, 0.8744, 0.9851], ["La", 0.7891, 0.1322, 0.7677], ["Al", 0.7188, 0.22, 0.567], ["Al", 0.0594, 0.97, 0.5225], ["O", 0.0688, 0.3803, 0.535], ["Al", 0.4283, 0.7529, 0.7541], ["O", 0.4787, 0.8509, 0.792], ["N", 0.7407, 0.1531, 0.8662], ["N", 0.8499, 0.3858, 0.9756], ["La", 0.0014, 0.2334, 0.4949], ["La", 0.4662, 0.4997, 0.7322], ["N", 0.8393, 0.7549, 0.6517], ["La", 0.0092, 0.1262, 0.6942], ["La", 0.7327, 0.7532, 0.9412], ["N", 0.9945, 0.065, 0.7628], ["N", 0.3725, 0.8748, 0.9768], ["O", 0.0413, 0.4276, 0.9168], ["La", 0.4628, 0.4266, 0.5922], ["O", 0.8732, 0.2756, 0.7169], ["O", 0.3264, 0.8366, 0.7247], ["N", 0.8827, 0.3727, 0.4484], ["La", 0.5684, 0.3082, 0.4956], ["Al", 0.0118, 0.7252, 0.9121], ["O", 0.2049, 0.9869, 0.8914], ["O", 0.0241, 0.5668, 0.4704], ["La", 0.3177, 0.2129, 0.6733], ["Al", 0.53, 0.0024, 0.531], ["La", 0.7887, 0.9519, 0.8606], ["O", 0.5884, 0.1363, 0.7815], ["O", 0.0798, 0.657, 0.6608], ["Al", 0.3728, 0.6764, 0.5825], ["O", 0.1333, 0.6601, 0.8865], ["Al", 0.9006, 0.8863, 0.674], ["Al", 0.3135, 0.8529, 0.5121], ["O", 0.0143, 0.5053, 0.8316], ["O", 0.685, 0.3698, 0.552], ["La", 0.4378, 0.8317, 0.6641], ["N", 0.1248, 0.1395, 0.4403], ["La", 0.2377, 0.4532, 0.7938], ["N", 0.5812, 0.3082, 0.6915], ["N", 0.5896, 0.1418, 0.5468], ["La", 0.4049, 0.0143, 0.9162], ["O", 0.8586, 0.551, 0.7023], ["O", 0.2065, 0.1167, 0.7201], ["O", 0.0111, 0.9576, 0.6445], ["La", 0.7598, 0.0114, 0.4952], ["La", 0.3556, 0.3599, 0.9204], ["La", 0.7085, 0.7636, 0.5971], ["O", 0.2386, 0.5221, 0.9573], ["Al", 0.9621, 0.9085, 0.7691], ["La", 0.1632, 0.4667, 0.6392], ["O", 0.9558, 0.8352, 0.7212], ["La", 0.5616, 0.2779, 0.8322], ["O", 0.9809, 0.1996, 0.9565], ["O", 0.8469, 0.1688, 0.5383], ["La", 0.0931, 0.7854, 0.5992], ["La", 0.7024, 0.2105, 0.9325], ["La", 0.7482, 0.7213, 0.73], ["N", 0.346, 0.4258, 0.6788], ["La", 0.1442, 0.7176, 0.7303], ["Al", 0.0573, 0.2746, 0.9178], ["O", 0.5025, 0.1669, 0.9599], ["O", 0.5403, 0.0257, 0.4754], ["O", 0.0681, 0.8111, 0.7896], ["O", 0.2297, 0.424, 0.8643], ["O", 0.4529, 0.5734, 0.907], ["N", 0.725, 0.9911, 0.9424], ["Al", 0.8568, 0.2662, 0.8566], ["O", 0.8227, 0.3873, 0.8895], ["La", 0.8034, 0.3753, 0.6603]]}, "definitions": "The barrier for holes is the channel's valence edge less the insulator's, and that for electrons is the insulator's conduction edge less the channel's. By our own rule, the glass's valence edge passes over one filled level for every 20 anions, which in oxides usually puts it 0.2 to 0.7 eV under the highest, and with nitrogen can put it further. Its conduction edge passes over up to as many empty levels that are spread over fewer than ten atoms.", "notes_on_the_results": {"why_null": "Most of this design's stacks have no gap, so charge can cross their interfaces and pin the line-up. The mean barriers are left null, as are those of each stack with no gap."}, "run_times": ["r²SCAN and HSE06 on the channel's crystal in our DFT code (8 atoms): 44 s on 16 vCPUs (Intel Xeon).", "melt, quench and vibrations of the glass with PET-MAD, 6 runs (99 atoms): 1,739 to 2,345 s each on 4 vCPUs (AMD EPYC).", "r²SCAN relaxation of the glass in our DFT code, 6 runs (99 atoms): 188 to 431 s each on 16 vCPUs (AMD EPYC).", "levels of the glass in our DFT code, once with HSE06 and twice with dielectric-dependent PBE0, 6 runs (99 atoms): 230 to 363 s each on 16 vCPUs (AMD EPYC).", "melt and quench of the insulator on the channel with PET-MAD, 10 runs (224 atoms): 849 to 2,322 s each on 16 vCPUs (AMD EPYC).", "r²SCAN relaxation of the stack in our DFT code, 10 runs (224 atoms): 417 to 1,387 s each on 16 vCPUs (Intel Xeon)."]}